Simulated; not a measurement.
{"formula": "CoGaCrO4", "space_group": "P4_122", "property": "relaxed structure and formation energy", "method": {"name": "r²SCAN+U (U = 2.3 eV on Co and 1 eV on Cr)", "program": "dft", "known_error": "On oxides and halides with a U in our tests, it missed measured formation enthalpies by 0.03 eV per atom and volumes by 1% on average. Its competing phases and elements may have used any of our builds. Put on one zero, their energies agreed within 0.13 meV per atom in nine of ten, but about one magnetic run in fifty ended in another state."}, "notes": ["A learned potential took the relaxation's first steps, and DFT finished it. No distortion of lower symmetry was looked for, except any that an order of spins or orbitals brings, so the crystal may be unstable against one.", "The hull is built from a list of measured and predicted phases of these elements, in the same method. Most of those were relaxed by a learned potential and then loosely by DFT, which in a few left the potential's cell as it was.", "The energies of the metals with a U, and of O₂, F₂ and Cl₂, each have a shift that is fitted to measured formation enthalpies.", "A label such as O1 counts that element's sites, in the structure's order.", "The formation energy is relative to Co's fitted energy, α-Ga, Cr's fitted energy and O₂'s fitted energy.", "Our list of phases has no other structure of this formula, so none was compared.", "In our tests on oxides, the gap in r²SCAN with a U missed measured ones by 0.5 eV on average, and was about as often too wide as too narrow.", "r²SCAN+U can choose the wrong magnetic order, or give one to a crystal that really has none."], "caution": "Some of these results are doubtful; see the notes after them.", "values": {"formation_energy_eV_per_atom": -2.024, "energy_above_hull_meV_per_atom": 19, "band_gap_eV": 3.01, "gap_is_direct": true, "least_direct_gap_eV": 3.01, "density_g_per_cm3": 5.65, "volume_Å3_per_atom": 10.27, "magnetic_order": "antiferromagnetic", "kind_of_order_is_decided_in_this_method": true, "net_moment_μB_per_formula_unit": 0.0, "dimensions_of_bonding": 3, "is_polar": false, "nearest_neighbours_Å": {"Ga–O": 1.86, "Cr–O": 1.99, "Co–O": 2.08}, "neighbours": {"Co": "6 O (4 at 2.08 and 2 at 2.11 Å) [CoO₆ octahedron, angles 85 to 96°]", "Ga": "4 O (2 at 1.86 and 2 at 1.88 Å) [GaO₄ tetrahedron]", "Cr": "6 O (4 at 1.99 and 2 at 2.00 Å) [CrO₆ octahedron, angles 85 to 92°]", "O1": "1 Ga at 1.86 Å, 1 Cr at 1.99 Å and 2 Co at 2.08 Å", "O2": "1 Ga at 1.88 Å, 2 Cr at 1.99 and 2.00 Å and 1 Co at 2.11 Å"}, "shortest_distances_of_other_pairs_Å": {"Co–Co": 2.91, "Co–Cr": 2.94, "Cr–Cr": 2.94, "Ga–Cr": 3.42, "Co–Ga": 3.44, "Ga–Ga": 3.57}, "lowest_mixture_of_other_formulas": [{"formula": "CoCr2O4", "space_group": "Fd-3m", "share_of_atoms": 0.5, "formation_energy_eV_per_atom": -2.13, "structure_is_from": "the Materials Project"}, {"formula": "CoGa2O4", "space_group": "Fd-3m", "share_of_atoms": 0.5, "formation_energy_eV_per_atom": -1.956, "structure_is_from": "the Materials Project"}], "energy_above_that_mixture_meV_per_atom": 19}, "structure": {"cell": {"a": 5.899, "c": 8.262}, "sites": [["Co", "4a", 0, 0.246, 0], ["Ga", "4c", 0.2532, 0.2532, 0.375], ["Cr", "4b", 0.5, 0.2486, 0], ["O", "8d", 0.0099, 0.2624, 0.7488], ["O", "8d", 0.2615, 0.4901, 0.9908]], "relaxed_in": "r²SCAN+U (U = 2.3 eV on Co and 1 eV on Cr)", "before_relaxation": {"source": "a calculated one from the Open Quantum Materials Database", "space_group": "P4_122", "cell": {"a": 5.898, "c": 8.281}, "sites": [["Co", "4a", 0, 0.2438, 0], ["Ga", "4c", 0.2537, 0.2537, 0.375], ["Cr", "4b", 0.5, 0.2464, 0], ["O", "8d", 0.0072, 0.2601, 0.7513], ["O", "8d", 0.259, 0.4885, 0.9914]]}}, "notes_on_the_results": {"notes": ["Through its 6 O, Co shares edges with 2 Co and 4 Cr, and corners with 6 Ga. Through its 4 O, Ga shares corners with 6 Co and 6 Cr. Through its 6 O, Cr shares edges with 4 Co and 2 Cr, and corners with 6 Ga.", "Occupations of the d shells' natural orbitals, out of 1 for each spin, with U = 2.3 eV on Co and 1 eV on Cr: Co, majority 1.00 × 3, 0.99 × 2 and minority 0.99 × 2, 0.13, 0.12, 0.04; Cr, majority 0.99, 0.98 × 2, 0.30 × 2 and minority 0.24 × 2, 0.10, 0.09, 0.08.", "The electrons with a U may settle in several states, and this is the lowest that a search found in this cell.", "The band gap is direct, at Γ."]}, "run_times": {"relaxation_and_ground_state": ["The learned potential PET-OMat, first guess at the structure, which DFT may not use (28 atoms): 7 s on 4 vCPUs (Intel Xeon).", "r²SCAN+U single point, 13 runs (28 atoms): from 19 s (36 k-points, light settings) to 38 s (36 k-points, spin-polarised, light settings) on 4 vCPUs (AMD EPYC), summing to 6.8 min.", "r²SCAN+U single point, 32 runs (spin-polarised): from 16 s (28 atoms, 36 k-points, light settings) to 2.8 min (56 atoms, 16 k-points, light settings) on 16 vCPUs, summing to 27 min.", "r²SCAN+U search for the lowest filling of the orbitals, 2 runs (28 atoms, 8 k-points, spin-polarised, light settings): 25 s to 8.1 min each on 4 vCPUs (AMD EPYC).", "r²SCAN+U relaxation, 3 runs (28 atoms, 36 k-points, spin-polarised): from 29 s to 3.5 min (both of those: 6 steps) on 16 vCPUs (AMD EPYC), summing to 4.5 min.", "r²SCAN+U single point (28 atoms, 36 k-points, spin-polarised, light settings): 33 s on 16 vCPUs (AMD EPYC).", "r²SCAN+U single point with band energies, 2 runs (28 atoms, 150 k-points, spin-polarised): 43 s (bands at 32 k-points) and 70 s (bands at 104 k-points) on 16 vCPUs (AMD EPYC).", "Together these used 9.9 vCPU-hours."]}}